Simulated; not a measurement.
{"formula": "Ti5Co6Pd", "space_group": "Cmmm", "property": "relaxed structure and formation energy", "method": {"name": "r²SCAN", "program": "dft", "known_error": "On magnetic metals in our tests, it missed measured formation enthalpies by 0.08 eV per atom and volumes by 2% on average. Its competing phases and elements may have used any of our builds. Put on one zero, their energies agreed within 0.13 meV per atom in nine of ten, but about one magnetic run in fifty ended in another state."}, "notes": ["A learned potential took the relaxation's first steps, and DFT finished it. No distortion of lower symmetry was looked for, except any that an order of spins or orbitals brings, so the crystal may be unstable against one.", "The hull is built from a list of measured and predicted phases of these elements, in the same method. Most of those were relaxed by a learned potential and then loosely by DFT, which in a few left the potential's cell as it was.", "In our tests the cohesive energies of 22 transition metals missed by 0.4 eV per atom on average, and a compound carries its elements' errors in proportion.", "The states at the Fermi level are averaged over about 0.1 eV.", "A label such as Ti1 counts that element's sites, in the structure's order.", "The formation energy is relative to ω-Ti (lower in r²SCAN than its usual form), ferromagnetic fcc Co (lower in r²SCAN than its usual form) and fcc Pd (ferromagnetic in r²SCAN, unlike the real metal; the moments lower that metal by about 10 meV per Pd atom).", "Our list of phases has no other structure of this formula, so none was compared.", "r²SCAN puts the magnetic metals Cr, Fe and Co too low in energy beside many of their compounds, so one that has been made can seem unstable, most of all where that element is among its competing phases. In our tests, the formation energies of CoSb, Co₂P, Zr₂Co, HfCo₂, FeGe, FeSi and Cr₃Si lay about 0.1 to 0.2 eV per atom above measured ones, but those of Pt's alloys with Cr or Fe (CrPt₃, FePt, FePt₃ and Fe₃Pt) lay about as far below.", "r²SCAN can give a metal moments that are too large, or that the real one lacks, and can choose the wrong order."], "structure": {"cell": {"a": 4.222, "b": 12.654, "c": 5.893}, "sites": [["Ti", "2a", 0, 0, 0], ["Ti", "4i", 0, 0.3325, 0], ["Ti", "4j", 0, 0.3419, 0.5], ["Co", "4l", 0, 0.5, 0.2305], ["Co", "8n", 0, 0.1724, 0.2476], ["Pd", "2d", 0, 0, 0.5]], "relaxed_in": "r²SCAN", "before_relaxation": {"source": "a calculated one from the Alexandria database", "space_group": "Cmmm", "cell": {"a": 4.137, "b": 12.449, "c": 6.044}, "sites": [["Ti", "2a", 0, 0, 0], ["Ti", "4i", 0, 0.333, 0], ["Ti", "4j", 0, 0.3449, 0.5], ["Co", "4l", 0, 0.5, 0.2213], ["Co", "8n", 0, 0.1749, 0.2473], ["Pd", "2d", 0, 0, 0.5]]}}, "values": {"formation_energy_eV_per_atom": -0.336, "energy_above_hull_meV_per_atom": 54, "cohesive_energy_eV_per_atom": 4.99, "band_gap_eV": 0.0, "states_at_fermi_level_per_eV_per_atom": 0.52, "unenhanced_sommerfeld_coefficient_mJ_per_K2_per_mol_of_atoms": 1.22, "density_g_per_cm3": 7.38, "volume_Å3_per_atom": 13.12, "magnetic_order": "antiferromagnetic", "kind_of_order_is_decided_in_this_method": true, "net_moment_μB_per_formula_unit": 0.0, "dimensions_of_bonding": 3, "is_polar": false, "nearest_neighbours_Å": {"Ti–Co": 2.5, "Co–Pd": 2.64}, "neighbours": {"Ti1": "8 Co (4 at 2.51 and 4 at 2.62 Å), 2 Pd at 2.95 Å and 4 Ti at 2.99 Å", "Ti2": "8 Co (2 at 2.50, 2 at 2.52 and 4 at 2.57 Å) and 6 Ti (2 at 2.95, 2 at 2.97 and 2 at 2.99 Å)", "Ti3": "8 Co (2 at 2.55, 4 at 2.59 and 2 at 2.61 Å), 2 Pd at 2.91 Å and 4 Ti (2 at 2.95 and 2 at 3.14 Å)", "Co1": "6 Ti (2 at 2.51, 2 at 2.52 and 2 at 2.55 Å), 2 Pd at 2.64 Å and 1 Co at 2.72 Å", "Co2": "7 Ti at 2.50 to 2.62 Å, 1 Pd at 2.64 Å and 6 Co at 2.88 to 3.04 Å", "Pd": "8 Co at 2.64 Å and 6 Ti (4 at 2.91 and 2 at 2.95 Å)"}, "lowest_mixture_of_other_formulas": [{"formula": "TiCo", "space_group": "Pm-3m", "share_of_atoms": 0.778, "formation_energy_eV_per_atom": -0.408, "structure_is_from": "the Materials Project"}, {"formula": "TiPd3", "space_group": "P6_3/mmc", "share_of_atoms": 0.111, "formation_energy_eV_per_atom": -0.658, "structure_is_from": "the Materials Project"}, {"formula": "Co", "share_of_atoms": 0.111}], "energy_above_that_mixture_meV_per_atom": 54}, "run_times": {"relaxation_and_ground_state": ["The learned potential PET-OMat, first guess at the structure, which DFT may not use (12 atoms): 8 s on 4 vCPUs (AMD EPYC).", "r²SCAN single point, 3 runs (12 atoms, spin-polarised): from 42 s (72 k-points) to 72 s (192 k-points, light settings) on 4 vCPUs (AMD EPYC), summing to 2.9 min.", "r²SCAN relaxation, 5 runs (spin-polarised): from 25 s (12 atoms, 270 k-points, 6 steps) to 90 s (24 atoms, 120 k-points, 6 steps) on 16 vCPUs (AMD EPYC), summing to 4.3 min.", "r²SCAN single point, 15 runs (12 atoms, 192 k-points, light settings): from 14 s to 1.8 min (spin-polarised) on 4 vCPUs (AMD EPYC), summing to 12 min.", "r²SCAN single point, 55 runs (spin-polarised): from 13 s (12 atoms, 192 k-points, light settings) to 93 s (24 atoms, 96 k-points, light settings) on 16 vCPUs (AMD EPYC), summing to 31 min.", "r²SCAN single point with band energies (12 atoms, 576 k-points, bands at 244 k-points, spin-polarised): 55 s on 16 vCPUs (AMD EPYC).", "Together these used 11 vCPU-hours."]}}